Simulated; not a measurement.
{"formula": "MgFe4(PO4)4", "space_group": "Pm", "property": "refractive index and optical absorption", "method": {"name": "r²SCAN+U by independent particles, moved to HSE06's gap, without excitons, local fields, phonons or spin–orbit coupling", "program": "dft", "known_error": "We have no test on magnets, and in our tests on 54 other crystals with direct gaps over 1.2 eV, it missed the refractive index measured below the gap by 3% on average."}, "notes": ["In a magnet one shift for all transitions is crude, and those within an ion's own shell, which colour many such crystals, are missing.", "The onsets share the error of HSE06's gap. In our tests on 44 magnetic insulators of 3d metals, HSE06 missed the measured gap, mostly an edge of absorption, by 0.7 eV on average, and was usually too wide.", "Coordinates of k are in the reciprocal axes of the conventional cell.", "The remaining notes are on the crystal's structure and ground state.", "In our tests on oxides, the gap in r²SCAN with a U missed measured ones by 0.5 eV on average, and was about as often too wide as too narrow.", "r²SCAN+U can choose the wrong magnetic order, or give one to a crystal that really has none."], "values": {"refractive_index_at_long_wavelengths": 1.8, "electronic_permittivity": 3.25, "refractive_index_at_589_nm": 1.86, "refractive_index_at_589_nm_by_polarisation": {"at 37° from a": 1.84, "along b": 1.87, "at 35° from c": 1.88}, "birefringence_at_long_wavelengths": 0.027, "birefringence_at_589_nm": 0.038, "abbe_number": null, "onset_of_direct_absorption_at_1_per_μm_eV": 2.73, "onset_above_band_gap_eV": 1.56, "onset_of_direct_absorption_at_10_per_μm_eV": 3.52, "direct_absorption_at_589_nm_per_μm": 0, "efficiency_of_an_ideal_solar_cell_0.5_μm_thick_by_direct_absorption_percent": 2.5}, "structure": {"cell": {"a": 4.966, "b": 5.84, "c": 9.921, "beta": 91.69}, "sites": [["Mg", "1a", 0, 0, -0.0009], ["Fe", "1a", 0.0001, 0, 0.6492], ["Fe", "1a", 0.5907, 0, 0.1808], ["Fe", "1b", 0.1364, 0.5, 0.2164], ["Fe", "1b", 0.5219, 0.5, 0.6974], ["P", "1a", 0.1622, 0, 0.3467], ["P", "1a", 0.4713, 0, 0.8352], ["P", "1b", 0.6942, 0.5, 0.0231], ["P", "1b", 0.9515, 0.5, 0.5251], ["O", "1a", 0.2471, 0, 0.492], ["O", "1a", 0.3911, 0, 0.9867], ["O", "1a", 0.7796, 0, 0.8332], ["O", "1a", 0.8613, 0, 0.3213], ["O", "1b", 0.2529, 0.5, 0.5552], ["O", "1b", 0.4054, 0.5, 0.0671], ["O", "1b", 0.7275, 0.5, 0.8726], ["O", "1b", 0.9043, 0.5, 0.372], ["O", "2c", 0.295, 0.2049, 0.2675], ["O", "2c", 0.3405, 0.2088, 0.7655], ["O", "2c", 0.8051, 0.2981, 0.5959], ["O", "2c", 0.8554, 0.2909, 0.0879]], "relaxed_in": "r²SCAN+U (U = 2.5 eV on Fe)", "starting_structure": "a calculated one from the Materials Project"}, "ground_state": {"method": "r²SCAN+U", "program": "dft", "energy_above_hull_meV_per_atom": 59, "magnetic_order": "ferrimagnetic"}, "notes_on_the_results": {"notes": ["Every transition is moved up by 0.84 eV, which makes the least direct gap 2.57 eV, as in HSE06. The band gap in HSE06 is 1.18 eV, and without a phonon or the flip of a spin nothing is absorbed between the two.", "The transition across r²SCAN+U's least direct gap, at the zone-boundary point k = (0, 0.5, 0), is forbidden or nearly so: its Kane energy 2|p|²/m is under 0.01 eV. No transition at that point up to 3.0 eV higher has a mean Kane energy of 1 eV.", "Some polarisation reaches 1 per μm at 2.72 eV, and at 3.38 eV all of them do, a spread of 0.65 eV. The first polarisation lies along b and the last at 30° from c, 90° apart. In between, the strongest absorption falls back to 1.4 per μm, at 3.02 eV.", "Up to 10 eV, the mean ε₂, smoothed by 0.1 eV, has peaks of 1.5 at 4.2 eV and 1.2 at 5.2 eV.", "The mean index rises by 0.0719 from 656 to 486 nm, for an Abbe number of 12.0, which doesn't count, since the crystal absorbs at or near those wavelengths.", "Sunlight (AM1.5G) offers 41.1 mA/cm² above the band gap of 1.18 eV, of which a film 500 nm thick on a mirror, with no reflection at its front, absorbs 3.3 by direct transitions. With only the radiative loss of a perfect absorber with that gap, a film's efficiency would be 2.5%."]}, "run_times": {"this_property": ["HSE06 single point with band energies (25 atoms, 30 k-points, bands at 6 k-points, spin-polarised): 2.0 min on 16 vCPUs (Intel Xeon).", "r²SCAN+U single point with independent-particle optics (25 atoms, 128 k-points, 183 bands, k·p interpolation between the k-points, spin-polarised): 2.3 min on 16 vCPUs (Intel Xeon).", "r²SCAN+U single point with independent-particle optics (25 atoms, 128 k-points, 1 k-point for the optics, 54 empty bands, spin-polarised): 7.6 min on 16 vCPUs (Intel Xeon).", "Together these used 3.2 vCPU-hours."]}}